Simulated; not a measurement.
{"series": "Guests put into the same voids of amorphous Ru₃₇Ta₃₇N₂₆, in which only the guest changes", "guest": "Li", "host": "amorphous Ru₃₇Ta₃₇N₂₆", "what": "One extra Li atom, put in turn into each cell's roomiest void and the roomiest that lies 4.5 Å or more from that, and the lowest way that was found out of the place in which it comes to rest. That can be the site of a host atom, which it has pushed away. These are single hops, often uphill or with neighbours moving too, and not a path across the film.", "method": "Plane-wave PAW DFT in our DFT code, in neutral cells at the host's own lattice, with a Gaussian smearing of 0.1 eV and no vibrational terms. r²SCAN relaxed the atoms to about 0.025 eV/Å, and ran climbing-image elastic bands to 0.06, at the one k-point (¼, ¼, ¼) and without the program's default test that a top has only one unstable direction. Its energies are single points with a search for lower electronic states, on a shifted 2×2×2 mesh, with a smooth cutoff centred on 510 eV, and are extrapolated to no smearing. PBEsol and RPBE have the same structures, scaled to the host's volume in that functional, with no relaxation or search of their own, so a very low barrier can come out negative. They start from r²SCAN's state, or for a foreign guest from V to Ni afresh, with a moment on it.", "search": "The learned potential PET-MAD-S 1.6 let the guest fall, up to six times, to any lower state that it found within 2 Å or behind a barrier under 0.3 eV. It then pulled it in up to 16 directions until it rested in a well 2 Å or more away, and relaxed up to six of those paths. r²SCAN ran up to four of the lowest. From r²SCAN's start, another learned potential then made bands to up to 32 points around the guest, and r²SCAN ran up to three of the lowest. Where r²SCAN met a lower start, both searches proposed again from there, for up to six rounds in all. r²SCAN's lowest band from the last start that moves the guest 1.8 Å or more is given, with any that ends in a well preferred. In 1 of the voids a like guest's result pointed to a much lower path or site, so its path, or its whole structure with this guest in its place, was tried too, with more rounds from any lower start. ", "definitions": "The solution energy is the cell's with the guest, less the host's and that of an atom of the guest's element. Where the host relaxed to a lower state once the guest was taken out, that state is the reference (host_settled_by_eV). The barrier is the path's top over its start, and the top over the element is the sum of those two. Any settling of the glass along the path counts in its top and end. Where the guest's resting place includes the chief moves of a still lower state, which the same cell reached once a guest was taken out in another run, that one is the reference (host_settled_in_another_run_by_eV). An element's reference is its crystal, relaxed in each functional: body-centred cubic Li. A rate is (kT/h) exp(−barrier/kT), with that prefactor assumed, for a guest that is already at the start. It ignores the hop back, and so is no rate of diffusion. Neighbours lie within 0.45 Å of the sum of the two covalent radii. Charges and volumes are Bader's, and are null where the program warned of unstable basins at or beside the guest, and for Be, whose charges proved erratic. Moments are Hirshfeld's, and in a host that is otherwise no magnet a small one on the cell alone may be an artefact. atoms_near lists those within 3.6 Å of the guest, by their x, y and z from it in Å. band is at the one k-point, and gives each image's distance of the guest from its start in Å, and its energy in eV. Of the other bands, an unfinished one was usually stopped as too high, so its top is no saddle, and one to no well ends under 0.05 eV below its top. band's_warnings are the program's own codes. estimated_change_at_a_relaxed_volume_eV comes from the pressures and the bulk modulus, and isn't included in any value.", "lab_check": "This missed its check. It rests on three loose measurements of Cu's activation energy, with a mark of 25% on average. The last probably includes the energy of solution, and our mean top over the element is 58% under it. We found no value that we could use for amorphous Ta–N, Ta–Si–N, Ti–Si–N, W–N or a carbide. In 32 scored cases in metallic glasses the same barrier was on average 53% off, and too low in all. So these single hops' barriers and rates shouldn't be taken for those of long-range diffusion. No solution energy was checked.", "known_errors": "Sites differ, so in nitrides and carbides a case's mean solution energy has a standard error of about 0.24 eV (34% of its typical size), and its mean barrier one of 0.23 eV (18%). In other hosts those are 0.16 eV (26%) and 0.18 eV (16%). A missed path leaves a barrier too high, and a missed site leaves a solution energy too high and usually its barrier too low. A settling of the glass that no run exposed counts as binding, and leaves a solution energy too low. The later rounds of the search lowered the first round's top by over 0.1 eV in 161 of 791 voids. In 5% of hops the motion across the top is chiefly the host's, so the barrier of the guest's own step may differ. In 15 cases, a search twice as hard from another seed moved 90 solution energies by a mean of 0.24 eV (31% of their mean size): 22 down and 14 up by over 0.1 eV, and at worst by 2.0. It moved 88 barriers by a mean of 0.29 eV (22% of their mean size): 22 down and 24 up by over 0.1 eV, and at worst by 2.5. It moved those 15 cases' mean barriers by a mean of 0.16 eV (12% of their mean size). Going from the one k-point to the mesh moved 1309 barriers of voids and vacancies by a mean of 0.05 eV (5% of their mean size), and a 3×3×3 mesh then moved 16 voids' barriers by a mean of 0.02 eV (1% of their mean size). VASP's r²SCAN, on the same structures, differed from 23 barriers by a mean of 0.005 eV (0.5% of their mean size). The test of a top's order left 13 voids' barriers unchanged, 12 of them in metallic glasses. Three more, in trial cells of nitrides, gave no comparison, as the repeat found a lower start. No larger cell was tried.", "the_host": {"cells": "3 periodic cells with no surface, chosen from four or five for a low energy and no strong Bragg peak, though so small a cell can be partly ordered or demixed. Learned potentials quenched them from the melt (NEP89, under 1 GPa, at about 40 and 100 K/ps), with springs to keep hot anions from pairing. The learned PET-MAD-S 1.6 annealed each briefly and kept whichever of 540 or more local disturbances, swaps of unlike atoms among them, lowered it, and r²SCAN relaxed it to about zero stress. Such a glass can still settle further, and a deposited film can be more porous, less pure or crystalline.", "atoms_in_a_cell": {"N": 28, "Ru": 40, "Ta": 40}, "in_r²SCAN_without_spin": {"density_g_cm3": 13.24, "one_cell's_rough_bulk_modulus_GPa": 230, "states_at_the_Fermi_level_per_eV_and_atom": 0.48, "mean_Bader_charges_e": {"N": -1.59, "Ru": -0.57, "Ta": 1.68}}}, "over_the_voids": {"solution_energy_eV": {"count": 6, "mean": {"r²SCAN": -0.26, "PBEsol": -0.28, "RPBE": -0.16}, "r²SCAN's_range": [-1.1, 0.83], "r²SCAN's_standard_error": 0.35, "methods'_agreement_beyond_0.05_eV": {"on_each_member's_sign": {"agree": 5, "disagree": 0, "too_close_to_tell": 1}, "on_each_pair's_order": {"agree": 14, "disagree": 0, "too_close_to_tell": 1}}}, "barrier_eV": {"count": 6, "mean": {"r²SCAN": 0.95, "PBEsol": 0.92, "RPBE": 0.85}, "r²SCAN's_range": [0.4, 1.71], "r²SCAN's_standard_error": 0.23, "methods'_agreement_beyond_0.05_eV": {"on_each_member's_sign": {"agree": 6, "disagree": 0}, "on_each_pair's_order": {"agree": 14, "disagree": 0, "too_close_to_tell": 1}}}, "top_over_the_element_eV": {"count": 6, "mean": {"r²SCAN": 0.68, "PBEsol": 0.64, "RPBE": 0.69}, "r²SCAN's_range": [-0.63, 1.39], "r²SCAN's_standard_error": 0.29, "methods'_agreement_beyond_0.05_eV": {"on_each_member's_sign": {"agree": 6, "disagree": 0}, "on_each_pair's_order": {"agree": 12, "disagree": 2, "too_close_to_tell": 1}}}}, "voids": [{"cell": 1, "solution_energy_eV": {"r²SCAN": -0.37, "PBEsol": -0.03, "RPBE": -0.5}, "barrier_eV": {"r²SCAN": 1.03, "PBEsol": 1.09, "RPBE": 0.99}, "top_over_the_element_eV": {"r²SCAN": 0.66, "PBEsol": 1.05, "RPBE": 0.49}, "end_over_start_eV": {"r²SCAN": 0.64, "PBEsol": 0.69, "RPBE": 0.69}, "log10_of_the_hop's_rate_per_s": {"100 °C": {"r²SCAN": -1.0, "PBEsol": -1.8, "RPBE": -0.5, "spread": 1.3}, "400 °C": {"r²SCAN": 5.4, "PBEsol": 5.0, "RPBE": 5.7, "spread": 0.7}}, "host_settled_in_another_run_by_eV": {"r²SCAN": 0.14}, "in_r²SCAN": {"start's_distance_from_the_void_Å": 0.3, "at_the_start": {"neighbours": {"N": {"count": 2, "shortest_Å": 1.9, "mean_Å": 1.9}, "Ru": {"count": 5, "shortest_Å": 2.45, "mean_Å": 2.64}, "Ta": {"count": 5, "shortest_Å": 2.7, "mean_Å": 2.98}}, "charge_e": 0.84, "volume_Å³": 2.6, "moment_μB": 0.0, "atoms_near": "N 1.74 -0.66 0.41; N -0.54 1.81 0.27; Ru -2.38 -0.55 -0.12; N 0.39 0.10 -2.44; Ru 1.18 1.95 -1.03; Ru -0.39 -1.71 -1.78; Ru -1.03 -1.66 1.85; Ta -0.40 1.31 2.33; Ta 2.20 -0.58 -1.59; Ta 1.03 -2.59 0.39; Ru 1.50 -0.64 2.57; Ta -1.64 0.58 -2.72; Ta -2.86 1.84 -0.08; N 1.54 1.37 2.91; N -0.70 -3.44 -0.71"}, "host_atoms_displaced_over_1_Å_at_the_start": {"Ru": 1}, "rise_in_the_cell's_pressure_on_insertion_GPa": 3.19, "estimated_change_at_a_relaxed_volume_eV": {"solution_energy": -0.16, "barrier": -0.04}, "at_the_top": {"neighbours": {"N": {"count": 2, "shortest_Å": 1.76, "mean_Å": 1.83}, "Ru": {"count": 2, "shortest_Å": 2.29, "mean_Å": 2.41}, "Ta": {"count": 6, "shortest_Å": 2.48, "mean_Å": 3.09}}, "charge_e": 0.85, "volume_Å³": 2.7, "moment_μB": 0.0, "atoms_near": "N 0.97 -1.46 -0.17; N -1.53 1.12 -0.19; Ru 0.04 1.46 -1.76; N 0.58 0.69 2.28; Ta -1.42 0.73 1.89; Ru 0.65 -1.33 2.05; N 2.68 0.71 0.31; Ta 1.39 -1.23 -2.17; N -0.40 -0.38 -2.90; Ru -1.86 -2.27 1.34; Ta 2.88 -1.41 0.55; Ta 0.15 -3.26 -0.17; Ta 1.95 2.64 -0.09; Ru -3.10 -1.09 -0.58; Ta -1.24 3.15 -0.04; Ru -1.24 -2.22 -2.28; N -0.96 2.71 2.07"}, "moving_most_across_the_top": "the guest", "at_the_end": {"neighbours": {"N": {"count": 4, "shortest_Å": 1.83, "mean_Å": 2.06}, "Ru": {"count": 2, "shortest_Å": 2.36, "mean_Å": 2.43}, "Ta": {"count": 7, "shortest_Å": 2.62, "mean_Å": 2.96}}, "charge_e": 0.84, "volume_Å³": 2.5, "moment_μB": 0.0}, "jump_Å": 2.11, "neighbours_left_behind": 6, "other_atoms_that_moved_over_1_Å": [], "band": [[0.0, 0.0], [0.2, 0.14], [0.7, 0.67], [1.2, 1.04], [1.6, 0.91], [1.9, 0.7], [2.1, 0.65]], "other_bands'_tops_eV": ["1.04", "1.04", "1.04", "1.58 (unfinished)"], "moved_with_spin": false, "rise_in_the_cell's_pressure_from_start_to_top_GPa": 0.35}}, {"cell": 1, "solution_energy_eV": {"r²SCAN": 0.83, "PBEsol": 0.7, "RPBE": 0.89}, "barrier_eV": {"r²SCAN": 0.4, "PBEsol": 0.46, "RPBE": 0.3}, "top_over_the_element_eV": {"r²SCAN": 1.23, "PBEsol": 1.16, "RPBE": 1.18}, "end_over_start_eV": {"r²SCAN": -0.38, "PBEsol": -0.43, "RPBE": -0.5}, "log10_of_the_hop's_rate_per_s": {"100 °C": {"r²SCAN": 7.5, "PBEsol": 6.7, "RPBE": 8.9, "spread": 2.2}, "400 °C": {"r²SCAN": 10.2, "PBEsol": 9.7, "RPBE": 10.9, "spread": 1.2}}, "in_r²SCAN": {"start's_distance_from_the_void_Å": 0.5, "at_the_start": {"neighbours": {"N": {"count": 3, "shortest_Å": 1.79, "mean_Å": 1.92}, "Ta": {"count": 7, "shortest_Å": 2.43, "mean_Å": 2.7}}, "charge_e": 0.82, "volume_Å³": 2.4, "moment_μB": 0.0, "atoms_near": "N 0.98 -1.12 -1.00; N 0.97 1.54 -0.37; N 0.13 -0.32 2.07; Ta -1.85 -0.79 1.36; N -2.01 1.24 0.65; Ta 2.47 -0.02 0.09; Ta -0.17 1.97 1.49; Ta -0.78 -2.03 -1.44; Ta -2.19 0.85 -1.32; N -0.92 -2.58 0.67; Ta 1.18 0.06 -2.77; N -1.07 -0.54 -2.92; Ta 1.02 -2.32 1.92; Ta 0.06 3.16 -1.37; Ru 2.34 2.61 0.73; N 2.81 -2.11 0.70"}, "host_atoms_displaced_over_1_Å_at_the_start": {}, "rise_in_the_cell's_pressure_on_insertion_GPa": 0.8, "estimated_change_at_a_relaxed_volume_eV": {"solution_energy": -0.01, "barrier": -0.03}, "at_the_top": {"neighbours": {"N": {"count": 3, "shortest_Å": 1.76, "mean_Å": 1.88}, "Ta": {"count": 6, "shortest_Å": 2.3, "mean_Å": 2.69}}, "charge_e": 0.82, "volume_Å³": 2.4, "moment_μB": 0.0, "atoms_near": "N 0.77 -0.15 -1.57; N -0.11 0.56 1.77; N -1.26 -1.57 0.03; Ta -2.11 0.18 0.91; Ta 2.25 0.97 -0.47; Ta -1.01 -1.07 -2.02; Ta 1.25 -1.32 1.82; N 0.75 2.49 -0.94; Ta -0.37 2.77 0.86; N 2.75 -1.08 0.14; N -2.32 2.22 0.23; Ta 2.31 -1.48 -1.95; N 0.88 -3.27 0.50; Ta -2.36 1.81 -1.74; Ta 1.49 1.57 2.74; Ta 0.96 1.05 -3.28"}, "moving_most_across_the_top": "the guest", "at_the_end": {"neighbours": {"N": {"count": 4, "shortest_Å": 1.83, "mean_Å": 1.93}, "Ta": {"count": 7, "shortest_Å": 2.51, "mean_Å": 2.74}}, "charge_e": 0.84, "volume_Å³": 2.4, "moment_μB": 0.0}, "jump_Å": 2.76, "neighbours_left_behind": 5, "other_atoms_that_moved_over_1_Å": [], "band": [[0.0, 0.0], [0.4, 0.17], [1.1, 0.5], [1.7, 0.27], [2.3, -0.23], [2.7, -0.4], [2.8, -0.48]], "other_bands'_tops_eV": ["0.50", "0.50", "1.18 (unfinished)", "1.18 (unfinished)"], "moved_with_spin": false, "rise_in_the_cell's_pressure_from_start_to_top_GPa": 0.78}}, {"cell": 2, "solution_energy_eV": {"r²SCAN": -1.1, "PBEsol": -1.23, "RPBE": -0.89}, "barrier_eV": {"r²SCAN": 0.47, "PBEsol": 0.5, "RPBE": 0.43}, "top_over_the_element_eV": {"r²SCAN": -0.63, "PBEsol": -0.73, "RPBE": -0.47}, "end_over_start_eV": {"r²SCAN": 0.33, "PBEsol": 0.34, "RPBE": 0.3}, "log10_of_the_hop's_rate_per_s": {"100 °C": {"r²SCAN": 6.6, "PBEsol": 6.1, "RPBE": 7.1, "spread": 1.0}, "400 °C": {"r²SCAN": 9.6, "PBEsol": 9.4, "RPBE": 10.0, "spread": 0.6}}, "in_r²SCAN": {"start's_distance_from_the_void_Å": 0.5, "at_the_start": {"neighbours": {"N": {"count": 4, "shortest_Å": 2.18, "mean_Å": 2.22}, "Ta": {"count": 8, "shortest_Å": 2.81, "mean_Å": 3.1}}, "charge_e": 0.89, "volume_Å³": 3.5, "moment_μB": 0.0, "atoms_near": "N 0.96 1.15 -1.58; N -1.30 -0.31 -1.76; N -0.83 -1.98 0.66; N 0.86 -0.56 2.02; N 2.11 -1.79 -0.18; Ta -0.92 -2.31 -1.30; Ta 2.29 -0.44 -1.82; Ta -1.19 -1.11 2.49; Ta -1.03 1.67 -2.24; N -1.46 0.96 2.57; N 0.78 -1.97 -2.39; Ta 0.68 1.35 2.83; Ta 2.90 -0.58 1.26; Ta 1.40 2.92 -0.55; Ta 1.00 -2.87 1.37; N 3.50 0.65 -0.39"}, "host_atoms_displaced_over_1_Å_at_the_start": {}, "rise_in_the_cell's_pressure_on_insertion_GPa": 0.04, "estimated_change_at_a_relaxed_volume_eV": {"solution_energy": 0.0, "barrier": 0.0}, "at_the_top": {"neighbours": {"N": {"count": 4, "shortest_Å": 1.92, "mean_Å": 2.12}, "Ru": {"count": 1, "shortest_Å": 3.17, "mean_Å": 3.17}, "Ta": {"count": 5, "shortest_Å": 2.6, "mean_Å": 2.77}}, "charge_e": 0.86, "volume_Å³": 3.0, "moment_μB": 0.0, "atoms_near": "N -1.34 1.33 -0.37; N 1.36 -1.37 0.45; N 0.84 0.27 -2.02; N -0.89 -1.16 1.88; Ta -1.22 0.12 -2.29; Ta 1.07 -0.50 2.33; Ta 1.35 -1.71 -1.51; Ta -1.04 2.20 1.46; N 0.75 1.57 2.28; Ta 0.05 -3.01 0.88; N -2.83 -0.67 -1.25; Ru -1.82 -2.41 -0.96; Ta 1.16 2.25 -2.47"}, "moving_most_across_the_top": "the guest", "at_the_end": {"neighbours": {"N": {"count": 3, "shortest_Å": 1.94, "mean_Å": 2.02}, "Ru": {"count": 1, "shortest_Å": 2.62, "mean_Å": 2.62}, "Ta": {"count": 7, "shortest_Å": 2.66, "mean_Å": 2.88}}, "charge_e": 0.85, "volume_Å³": 2.8, "moment_μB": 0.0}, "jump_Å": 3.04, "neighbours_left_behind": 9, "other_atoms_that_moved_over_1_Å": [], "band": [[0.0, 0.0], [0.6, 0.15], [1.2, 0.22], [1.7, 0.3], [2.3, 0.49], [2.7, 0.39], [3.0, 0.34]], "other_bands'_tops_eV": ["0.49", "3.62 (unfinished)", "3.01 (unfinished)"], "moved_with_spin": false, "rise_in_the_cell's_pressure_from_start_to_top_GPa": 0.34}}, {"cell": 2, "solution_energy_eV": {"r²SCAN": -0.93, "PBEsol": -1.0, "RPBE": -0.71}, "barrier_eV": {"r²SCAN": 1.71, "PBEsol": 1.56, "RPBE": 1.51}, "top_over_the_element_eV": {"r²SCAN": 0.79, "PBEsol": 0.56, "RPBE": 0.81}, "end_over_start_eV": {"r²SCAN": 1.58, "PBEsol": 1.47, "RPBE": 1.4}, "log10_of_the_hop's_rate_per_s": {"100 °C": {"r²SCAN": -10.2, "PBEsol": -8.1, "RPBE": -7.5, "spread": 2.7}, "400 °C": {"r²SCAN": 0.3, "PBEsol": 1.5, "RPBE": 1.8, "spread": 1.5}}, "in_r²SCAN": {"start's_distance_from_the_void_Å": 0.8, "at_the_start": {"neighbours": {"N": {"count": 5, "shortest_Å": 2.02, "mean_Å": 2.11}, "Ta": {"count": 6, "shortest_Å": 2.55, "mean_Å": 2.81}}, "charge_e": 0.87, "volume_Å³": 2.7, "moment_μB": 0.0, "atoms_near": "N -1.60 0.92 -0.83; N 0.62 -1.67 0.99; N -1.10 0.39 1.80; N 1.10 1.67 0.79; N 0.25 -0.68 -2.05; Ta -0.99 2.27 0.63; Ta 1.41 -2.01 -0.98; Ta 2.51 0.17 1.31; Ta -2.80 -0.16 0.75; Ta -1.73 -0.85 -2.19; Ta -0.25 -1.18 2.74; N 2.48 1.36 -1.59; Ta -0.69 -3.38 0.62; Ta 1.55 0.49 -3.18; Ta 1.80 3.02 -0.64"}, "host_atoms_displaced_over_1_Å_at_the_start": {}, "rise_in_the_cell's_pressure_on_insertion_GPa": 0.33, "estimated_change_at_a_relaxed_volume_eV": {"solution_energy": 0.0, "barrier": -0.02}, "at_the_top": {"neighbours": {"N": {"count": 3, "shortest_Å": 1.78, "mean_Å": 1.95}, "Ru": {"count": 2, "shortest_Å": 2.59, "mean_Å": 2.65}, "Ta": {"count": 5, "shortest_Å": 2.36, "mean_Å": 2.77}}, "charge_e": 0.83, "volume_Å³": 2.5, "moment_μB": 0.0, "atoms_near": "N 0.45 1.45 -0.93; N -1.79 -0.08 0.03; N -0.14 -2.19 -0.64; Ta -1.12 -1.71 1.17; Ta 2.18 0.13 -0.97; Ru 0.22 1.13 2.32; Ta -1.62 1.78 -1.19; Ru 1.41 -1.15 2.00; Ta 0.88 2.96 0.53; Ta -2.75 0.83 1.58; Ta 1.69 -2.99 0.18; N 2.63 -1.91 -1.42"}, "moving_most_across_the_top": "the guest", "at_the_end": {"neighbours": {"N": {"count": 2, "shortest_Å": 1.74, "mean_Å": 1.77}, "Ru": {"count": 2, "shortest_Å": 2.2, "mean_Å": 2.45}, "Ta": {"count": 5, "shortest_Å": 2.46, "mean_Å": 2.64}}, "charge_e": 0.81, "volume_Å³": 2.4, "moment_μB": 0.0}, "jump_Å": 2.37, "neighbours_left_behind": 6, "other_atoms_that_moved_over_1_Å": [], "band": [[0.0, 0.0], [0.0, 0.13], [0.1, 0.2], [0.1, 0.39], [0.8, 1.06], [1.4, 1.57], [1.9, 1.73], [2.4, 1.6]], "other_bands'_tops_eV": ["1.94", "2.26", "2.46 (unfinished)", "2.82 (unfinished)", "3.23 (unfinished)"], "moved_with_spin": false, "rise_in_the_cell's_pressure_from_start_to_top_GPa": 0.68}}, {"cell": 3, "solution_energy_eV": {"r²SCAN": -0.8, "PBEsol": -0.81, "RPBE": -0.57}, "barrier_eV": {"r²SCAN": 1.47, "PBEsol": 1.37, "RPBE": 1.33}, "top_over_the_element_eV": {"r²SCAN": 0.67, "PBEsol": 0.56, "RPBE": 0.76}, "end_over_start_eV": {"r²SCAN": 1.3, "PBEsol": 1.26, "RPBE": 1.22}, "log10_of_the_hop's_rate_per_s": {"100 °C": {"r²SCAN": -7.0, "PBEsol": -5.6, "RPBE": -5.0, "spread": 2.0}, "400 °C": {"r²SCAN": 2.1, "PBEsol": 2.9, "RPBE": 3.2, "spread": 1.1}}, "in_r²SCAN": {"start's_distance_from_the_void_Å": 0.4, "at_the_start": {"neighbours": {"N": {"count": 5, "shortest_Å": 1.87, "mean_Å": 2.09}, "Ta": {"count": 8, "shortest_Å": 2.63, "mean_Å": 2.93}}, "charge_e": 0.86, "volume_Å³": 2.6, "moment_μB": 0.0, "atoms_near": "N -0.52 0.01 1.79; N 0.06 -1.55 -1.13; N 2.08 0.00 0.62; N -2.18 0.47 -0.23; N 0.06 2.26 -0.13; Ta 1.93 1.70 -0.51; Ta -1.84 -0.89 -1.70; Ta -1.47 1.89 1.19; Ta 2.14 -1.76 -0.76; N 1.31 1.12 -2.44; Ta -0.08 -2.00 2.24; Ta -2.66 -0.85 1.39; Ta 1.31 0.90 2.69; Ru -1.31 -2.93 0.03; Ta -0.43 2.42 -2.29; N 1.60 -2.79 1.24; Ru -0.07 -0.02 -3.51"}, "host_atoms_displaced_over_1_Å_at_the_start": {}, "rise_in_the_cell's_pressure_on_insertion_GPa": 0.54, "estimated_change_at_a_relaxed_volume_eV": {"solution_energy": 0.0, "barrier": -0.01}, "at_the_top": {"neighbours": {"N": {"count": 2, "shortest_Å": 1.79, "mean_Å": 1.8}, "Ru": {"count": 1, "shortest_Å": 2.27, "mean_Å": 2.27}, "Ta": {"count": 6, "shortest_Å": 2.5, "mean_Å": 2.77}}, "charge_e": 0.82, "volume_Å³": 2.6, "moment_μB": 0.0, "atoms_near": "N -0.60 -1.54 0.66; N 0.63 1.40 -0.97; Ru -0.85 0.30 -2.08; Ta 1.59 -1.68 0.95; Ta 1.28 1.79 1.20; Ta -2.44 -0.78 0.03; N 1.52 0.13 2.33; N -0.58 2.48 1.43; Ta -1.10 2.64 -0.67; Ta 2.66 0.71 -1.15; Ta -0.54 -2.99 -0.86; Ru 1.45 -1.62 -2.38; N 2.83 -1.43 -0.73; N -2.89 0.60 1.41; N -1.13 0.14 3.36"}, "moving_most_across_the_top": "the guest", "at_the_end": {"neighbours": {"N": {"count": 2, "shortest_Å": 1.82, "mean_Å": 1.82}, "Ru": {"count": 2, "shortest_Å": 2.2, "mean_Å": 2.38}, "Ta": {"count": 6, "shortest_Å": 2.48, "mean_Å": 2.82}}, "charge_e": 0.81, "volume_Å³": 2.5, "moment_μB": 0.0}, "jump_Å": 2.49, "neighbours_left_behind": 8, "other_atoms_that_moved_over_1_Å": [], "band": [[0.0, 0.0], [0.6, 0.47], [1.2, 1.19], [1.8, 1.52], [2.2, 1.44], [2.4, 1.38], [2.5, 1.33]], "other_bands'_tops_eV": ["1.56", "1.68", "1.69 (unfinished)", "1.69 (unfinished)"], "moved_with_spin": false, "rise_in_the_cell's_pressure_from_start_to_top_GPa": 0.39}}, {"cell": 3, "solution_energy_eV": {"r²SCAN": 0.8, "PBEsol": 0.7, "RPBE": 0.82}, "barrier_eV": {"r²SCAN": 0.59, "PBEsol": 0.56, "RPBE": 0.56}, "top_over_the_element_eV": {"r²SCAN": 1.39, "PBEsol": 1.26, "RPBE": 1.38}, "end_over_start_eV": {"r²SCAN": 0.52, "PBEsol": 0.57, "RPBE": 0.51}, "log10_of_the_hop's_rate_per_s": {"100 °C": {"r²SCAN": 4.9, "PBEsol": 5.4, "RPBE": 5.3, "spread": 0.5}, "400 °C": {"r²SCAN": 8.7, "PBEsol": 9.0, "RPBE": 9.0, "spread": 0.3}}, "in_r²SCAN": {"start's_distance_from_the_void_Å": 0.2, "at_the_start": {"neighbours": {"N": {"count": 2, "shortest_Å": 1.79, "mean_Å": 1.97}, "Ru": {"count": 2, "shortest_Å": 2.35, "mean_Å": 2.42}, "Ta": {"count": 6, "shortest_Å": 2.41, "mean_Å": 2.62}}, "charge_e": 0.8, "volume_Å³": 2.4, "moment_μB": 0.0, "atoms_near": "N 1.48 0.98 0.24; N -1.82 0.52 1.01; Ru 0.58 -2.28 0.06; Ta -0.15 1.93 1.43; Ta -1.90 -1.54 0.17; Ru 0.86 1.65 -1.66; Ta -0.30 -0.70 -2.40; N -2.04 -0.27 -1.53; Ta 1.96 -0.27 1.80; Ta -1.98 1.70 -0.78; N 0.24 0.22 2.84; Ta 2.67 -0.42 -1.11; Ru -0.17 -1.92 2.68; N -0.94 2.46 -2.41"}, "host_atoms_displaced_over_1_Å_at_the_start": {}, "rise_in_the_cell's_pressure_on_insertion_GPa": 1.04, "estimated_change_at_a_relaxed_volume_eV": {"solution_energy": -0.02, "barrier": 0.01}, "at_the_top": {"neighbours": {"N": {"count": 2, "shortest_Å": 1.97, "mean_Å": 2.03}, "Ru": {"count": 4, "shortest_Å": 2.39, "mean_Å": 2.63}, "Ta": {"count": 5, "shortest_Å": 2.5, "mean_Å": 2.71}}, "charge_e": 0.82, "volume_Å³": 2.6, "moment_μB": 0.0, "atoms_near": "N 0.88 1.51 0.92; N -1.16 1.34 -1.11; Ru 1.20 -1.85 0.94; Ta -1.27 1.52 1.52; Ru -1.90 -1.61 0.28; Ta 2.50 0.48 -0.26; Ta -1.20 -0.60 -2.22; Ru 1.22 -1.40 -1.97; Ta 0.52 2.66 -0.79; Ru -1.03 -0.88 2.58; Ta 1.54 0.47 2.65; N 2.13 1.72 -1.88; N -3.06 -0.74 -1.25"}, "moving_most_across_the_top": "Ru, 2.4 Å from the guest", "at_the_end": {"neighbours": {"N": {"count": 2, "shortest_Å": 2.04, "mean_Å": 2.2}, "Ru": {"count": 4, "shortest_Å": 2.36, "mean_Å": 2.56}, "Ta": {"count": 5, "shortest_Å": 2.51, "mean_Å": 2.74}}, "charge_e": 0.82, "volume_Å³": 2.6, "moment_μB": 0.0}, "jump_Å": 2.57, "neighbours_left_behind": 5, "other_atoms_that_moved_over_1_Å": ["Ru 1.3"], "band": [[0.0, 0.0], [0.4, 0.21], [1.1, 0.48], [1.8, 0.25], [2.1, 0.47], [2.4, 0.54], [2.6, 0.44]], "other_bands'_tops_eV": ["0.48 (to no well)", "0.87 (unfinished)", "1.34 (unfinished)"], "moved_with_spin": false, "rise_in_the_cell's_pressure_from_start_to_top_GPa": -0.16}}], "run_times": ["a search for paths on the learned potential PET-MAD-S 1.6 (109 atoms): 2,322 s on 16 vCPUs (AMD EPYC).", "r²SCAN relaxations and elastic bands in our DFT code, for a guest in a void, 15 runs (109 atoms): 30 to 166 s each on one H100.", "searches for saddles and their ends with a learned potential, and not DFT, 7 runs (109 atoms): 69 to 114 s each on one shared H100.", "a search for paths on the learned potential PET-MAD-S 1.6 (109 atoms): 2,217 s on 4 vCPUs (AMD EPYC 9755).", "searches for lower electronic states, and single points in r²SCAN, PBEsol and RPBE, in our DFT code, 7 runs (108 to 109 atoms): 48 to 145 s each on one H100.", "r²SCAN relaxation of an element's crystal in our DFT code (1 atoms): 8 s on 8 vCPUs (AMD EPYC).", "PBEsol relaxation of an element's crystal in our DFT code (1 atoms): 7 s on 8 vCPUs (AMD EPYC).", "RPBE relaxation of an element's crystal in our DFT code (1 atoms): 6 s on 8 vCPUs (AMD EPYC).", "searches for lower electronic states, and single points in r²SCAN, PBEsol and RPBE, in our DFT code, 2 runs (108 atoms): 45 to 55 s each on one H200."]}